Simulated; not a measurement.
{"formula": "Sr2AuSn", "space_group": "P2_1/m", "property": "optical response and colour of a metal", "method": {"name": "r²SCAN", "program": "dft", "known_error": "In our tests on 21 metals, its reflectance near 633 nm missed the measured one by 4 percentage points in the median, but by 19 to 28 in copper, TiN and AuAl₂, and in an earlier test by 38 in VN."}, "notes": ["The spectrum is that of independent particles, without local fields or spin–orbit coupling. The free electrons' damping isn't calculated, but taken as 0.1 eV. The transitions between bands are smeared by 0.1 eV, and their lifetimes, which would smooth peaks and dips, are left out.", "A reflectance is a flat surface's at normal incidence, and the colour is that of its mirror reflection in daylight. They and ε are means over polarisations. The film is free-standing and has that mean ε, and the sunlight is AM1.5G. The sphere is far smaller than the wavelength, and a value for a range is a mean over photon energy.", "r²SCAN puts the filled d bands of Au too high, so any transitions from them begin too low, in a true metal by some tenths of an eV.", "The lowest plasmon is taken as the first energy at which ε₁ rises through zero with an ε₂ under 2, or under 5 if that zero is sharp. The strongest peak of energy loss can lie far higher. Over 8 eV ε₁ often grazes zero, so the plasmon can be many eV wide, and another zero could have counted. Its energy hasn't been tested against measurement."], "structure": {"cell": {"a": 6.322, "b": 4.818, "c": 9.033, "beta": 109.52}, "sites": [["Sr", "2e", 0.1991, 0.25, 0.4225], ["Sr", "2e", 0.7222, 0.25, 0.9357], ["Au", "2e", 0.1619, 0.25, 0.7852], ["Sn", "2e", 0.6379, 0.25, 0.2863]], "relaxed_in": "r²SCAN", "starting_structure": "a calculated one from the Alexandria database"}, "values": {"unscreened_plasma_energy_of_free_electrons_eV": 2.41, "least_unscreened_plasma_energy_over_polarisations_eV": 1.3, "polarisation_of_plasmon_and_onset": "in the direction in which the crystal conducts best", "lowest_plasmon_eV": 10.41, "interband_onset_eV": null, "reflectance_percent": {"450 nm": 43, "550 nm": 48, "633 nm": 54, "650 nm": 55}, "permittivity_at_633_nm": {"ε1": -3.5, "ε2": 14}, "interband_ε2": {"0.5 eV": 13, "0.75 eV": 12, "1 eV": 15, "1.25 eV": 14, "1.5 eV": 25, "2 eV": 13, "3 eV": 6.5, "5 eV": 5.2}, "plasmonic_quality_−ε1/ε2_at_633_nm": 0.24, "colour_CIELAB": {"L*": 75, "a*": 3, "b*": 7, "C*": 7}, "sunlight_absorbed_by_an_opaque_piece_percent": 52, "daylight_through_a_10_nm_film_percent": 38, "width_of_hyperbolic_range_eV": 0.23, "absorption_of_a_small_sphere_in_water_um2_per_um3": {"400 to 700 nm": 27, "700 to 1350 nm": 5.2}, "mean_interband_ε2_from_800_to_2500_nm": 15}, "ground_state": {"method": "r²SCAN", "program": "dft", "energy_above_hull_meV_per_atom": 54, "magnetic_order": "none"}, "notes_on_the_results": {"notes": ["The free electrons' plasma energy is 2.41 eV (3.4 along b, 2.0 at 5° from a and 1.3 nearly perpendicular to the ab plane). The plasmon is given for light polarised in the direction in which the crystal conducts best. That polarisation's ε₁ first rises through zero at 0.94 eV, but with an ε₂ of 14 that is too damped to count as a plasmon. The lowest zero that is sharp, or has little loss, is the plasmon at 10.41 eV.", "Up to 8 eV, the mean ε₂ of the transitions between bands has local peaks of 26 at 1.6 eV, 7.9 at 3.5 eV and 5.6 at 5.2 eV. For light polarised in the direction in which the crystal conducts best, the ε₂ of the transitions between bands is already over 1 at 0.3 eV, the lowest energy that is looked at, so no onset is given. A clear window, in which it stays under 1 just above the plasmon, is looked for only where the plasmon lies under 5 eV.", "At 633 nm, by axis, ε is −7.8 + 15i at 39° from c, −4.4 + 14i along b and 1.6 + 14i at 20° from a. Depending on the polarisation, the reflectance runs from 46 to 61%, a contrast of 15 points.", "Between 0.5 and 5 eV, a small sphere of it in water absorbs with its most prominent peak at 3.04 eV, where its cross-section for each volume is 44 μm² per μm³ and ε is −0.36 + 4.1i for the polarisation that absorbs most. By 5 eV that cross-section has risen further, to 63. The sphere's plasmon needs ε₁ near −3.5 and a small ε₂.", "From 0.46 eV to 0.69 eV the crystal is hyperbolic: ε₁ is negative for one polarisation and positive for another, and in both larger in size than ε₂. The loss matters least at 0.56 eV, where ε is −32 + 22i along b and 17 + 10i at 42° from c. Its lower end is set by the positive ε₁, and just beyond it ε is 12 + 12i at 38° from c. Its upper end is set by the negative ε₁, and just beyond it ε is −13 + 14i along b."]}, "run_times": {"this_property": ["r²SCAN single point with independent-particle optics (8 atoms, 252 k-points, 126-point k-mesh for the optics, 144 bands, k·p interpolation between the k-points): 3.5 min on 4 vCPUs (Intel Xeon)."]}}